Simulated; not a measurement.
{"formula": "Pt2InSn", "space_group": "Pmmn", "property": "Bader charges", "method": {"name": "r²SCAN, with Bader's analysis of the density", "program": "our DFT code", "known_error": "In our tests on over 100 crystals, our DFT code's and VASP's mean charges of an element differed by 0.01 e in the median, and by about 0.3 e at most, in perchlorates, where our DFT code's match a calculation with all the electrons."}, "notes": ["A Bader charge is not an oxidation state: in a salt it's usually smaller, and in an alloy it also counts how the atoms share the space.", "Our own script averages the atoms' charges, and gives any maximum of the density on a bond between two like atoms of a non-metal or metalloid to those atoms.", "Electrons between the atoms, as in an electride, count as an atom's unless the density has a maximum there.", "The values leave out spin–orbit coupling."], "values": {"mean_charges_e": {"Pt": -0.91, "In": 0.85, "Sn": 0.97}, "mean_basin_volumes_Å3": {"Pt": 22.7, "In": 17.9, "Sn": 17.9}}, "structure": {"origin_choice": 2, "cell": {"a": 4.109, "b": 5.518, "c": 7.162}, "sites": [["Pt", "4e", 0.25, 0.5015, 0.2427], ["In", "2a", 0.25, 0.25, 0.5781], ["Sn", "2b", 0.25, 0.75, 0.9132]], "relaxed_in": "r²SCAN", "starting_structure": "a calculated one from the Alexandria database"}, "ground_state": {"method": "r²SCAN", "program": "our DFT code", "energy_above_hull_meV_per_atom": 0, "magnetic_order": "none"}, "notes_on_the_results": {"notes": ["The remaining notes are on the crystal's structure and ground state.", "The crystal's relaxation began in space group P2_1/m with 8 atoms in the primitive cell, and ended within 0.03 Å of the higher symmetry of space group Pmmn."]}, "run_times": {"this_property": ["Our DFT code, r²SCAN single point with Bader charges (8 atoms, 540 k-points): 16 s on 16 vCPUs (AMD EPYC)."]}}